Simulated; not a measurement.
{"formula": "C3H11ClNOP", "space_group": "P-1", "property": "band gap", "method": {"name": "HSE06, without phonons or spin–orbit coupling, but for the values that name the coupling", "program": "dft", "known_error": "In our tests on crystals of molecules or rare-gas atoms, HSE06's gap was 2 to 4.6 eV narrower than our G₀W₀'s and 3.8 narrower than one measured band gap, though 0.3 above one edge of absorption."}, "notes": ["HSE06's band edges were sought on its k-mesh, at points where the ground state's bands lie at or near their edges, and where its own levels pointed to a narrower gap. So a place that symmetry doesn't fix is usually taken from those bands, and is only rough.", "Coordinates of k are in the reciprocal axes of the conventional cell."], "values": {"band_gap_eV": 6.59, "gap_type": "indirect", "valence_top_at": "near k = (0.23, 0.05, −0.48)", "conduction_bottom_at": "Γ", "least_direct_gap_eV": 6.63, "least_direct_gap_at": "Γ", "band_gap_with_spin_orbit_eV": 6.58}, "structure": {"cell": {"a": 5.322, "b": 7.568, "c": 8.68, "alpha": 84, "beta": 87.79, "gamma": 88.38}, "sites": [["C", "2i", 0.1569, 0.2961, 0.1062], ["C", "2i", 0.1676, 0.5372, 0.6733], ["C", "2i", 0.2629, 0.8875, 0.7387], ["H", "2i", 0.0205, 0.1081, 0.7773], ["H", "2i", 0.0237, 0.3363, 0.0156], ["H", "2i", 0.0271, 0.435, 0.6721], ["H", "2i", 0.1616, 0.1204, 0.6004], ["H", "2i", 0.2529, 0.1727, 0.0801], ["H", "2i", 0.2683, 0.5556, 0.561], ["H", "2i", 0.295, 0.3994, 0.1103], ["H", "2i", 0.3018, 0.4951, 0.763], ["H", "2i", 0.333, 0.1492, 0.7565], ["H", "2i", 0.3281, 0.8547, 0.8566], ["H", "2i", 0.4199, 0.8659, 0.6573], ["P", "2i", 0.0071, 0.7403, 0.7101], ["O", "2i", 0.1632, 0.1856, 0.4161], ["N", "2i", 0.187, 0.0778, 0.718], ["Cl", "2i", 0.3298, 0.7738, 0.1592]], "relaxed_in": "r²SCAN+rVV10", "starting_structure": "a measured one from the Crystallography Open Database"}, "ground_state": {"method": "r²SCAN+rVV10", "program": "dft", "energy_above_hull_meV_per_atom": 55, "band_gap_eV": 5.62, "magnetic_order": "none"}, "notes_on_the_results": {"notes": ["The gap with spin–orbit coupling is HSE06's, less the 0.01 eV that the coupling takes from the gap in r²SCAN on this structure."]}, "run_times": {"this_property": ["HSE06 single point with band energies (36 atoms, 18 k-points, bands at 9 k-points): 18 s on 16 vCPUs (AMD EPYC).", "r²SCAN single point, 2 runs (36 atoms): 7 s (36 k-points) and 12 s (120 k-points) on 16 vCPUs (AMD EPYC).", "r²SCAN single point with band energies, 2 runs (36 atoms, 36 k-points): 10 s (bands at 113 k-points) and 11 s (bands at 59 k-points) on 16 vCPUs.", "r²SCAN+SOC single point with band energies (36 atoms, 36 k-points, with a search for the band edges over many further k-points): 16 s on 16 vCPUs (AMD EPYC).", "Together these used 20 vCPU-minutes.", "Of these, the runs added for a study of the band edges with spin–orbit coupling (methods run: r²SCAN, r²SCAN+SOC) used 15 vCPU-minutes.", "A calculation may also rest on runs that weren't added for it."]}}